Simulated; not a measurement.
{"formula": "Mg3VIr4", "space_group": "P4/mmm", "property": "relaxed structure and formation energy", "method": {"name": "r²SCAN", "program": "our DFT code", "known_error": "On alloys and other crystals with few anions or none in our tests, it missed measured formation enthalpies by 0.05 eV per atom and volumes by 1.5% on average. Its competing phases and elements may have used any of our builds. Put on one zero, their energies agreed within 0.13 meV per atom in nine of ten, but about one magnetic run in fifty ended in another state."}, "notes": ["A learned potential took the relaxation's first steps, and DFT finished it. No distortion of lower symmetry was looked for, except any that an order of spins or orbitals brings, so the crystal may be unstable against one.", "The values with spin–orbit coupling rest on a further run, with no atom moved. All the others leave it out. In our tests on six compounds, our DFT code and VASP differed by 0.01 eV per atom on average in the coupling's effect on the formation energy.", "The hull is built from a list of measured and predicted phases of these elements, in the same method. Most of those were relaxed by a learned potential and then loosely by DFT, which in a few left the potential's cell as it was.", "In our tests the cohesive energies of 22 transition metals missed by 0.4 eV per atom on average, and a compound carries its elements' errors in proportion.", "The states at the Fermi level are averaged over about 0.1 eV.", "A label such as Mg1 counts that element's sites, in the structure's order.", "The formation energy is relative to hcp Mg, bcc V and fcc Ir.", "Our list of phases has no other structure of this formula, so none was compared."], "structure": {"cell": {"a": 4.306, "c": 6.171}, "sites": [["Mg", "1a", 0, 0, 0], ["Mg", "1b", 0, 0, 0.5], ["Mg", "1c", 0.5, 0.5, 0], ["V", "1d", 0.5, 0.5, 0.5], ["Ir", "4i", 0, 0.5, 0.2606]], "relaxed_in": "r²SCAN", "before_relaxation": {"source": "a guess, made by putting other elements into another crystal's structure, and relaxing or resizing it with learned potentials", "space_group": "P4/mmm", "cell": {"a": 4.308, "c": 6.169}, "sites": [["Mg", "1a", 0, 0, 0], ["Mg", "1b", 0, 0, 0.5], ["Mg", "1c", 0.5, 0.5, 0], ["V", "1d", 0.5, 0.5, 0.5], ["Ir", "4i", 0, 0.5, 0.2609]]}}, "values": {"formation_energy_eV_per_atom": -0.503, "energy_above_hull_meV_per_atom": 0, "cohesive_energy_eV_per_atom": 5.29, "band_gap_eV": 0.0, "states_at_fermi_level_per_eV_per_atom": 0.27, "unenhanced_sommerfeld_coefficient_mJ_per_K2_per_mol_of_atoms": 0.63, "density_g_per_cm3": 12.96, "volume_Å3_per_atom": 14.3, "magnetic_order": "none", "formation_energy_with_spin_orbit_eV_per_atom": -0.485, "band_gap_with_spin_orbit_eV": 0.0, "states_at_fermi_level_with_spin_orbit_per_eV_per_atom": 0.26, "dimensions_of_bonding": 3, "is_polar": false, "nearest_neighbours_Å": {"Mg–Ir": 2.61, "V–Ir": 2.61}, "neighbours": {"Mg1": "8 Ir at 2.69 Å and 6 Mg (4 at 3.04 and 2 at 3.09 Å)", "Mg2": "8 Ir at 2.61 Å, 4 V at 3.04 Å and 2 Mg at 3.09 Å", "Mg3": "8 Ir at 2.69 Å, 4 Mg at 3.04 Å and 2 V at 3.09 Å", "V": "8 Ir at 2.61 Å and 6 Mg (4 at 3.04 and 2 at 3.09 Å)", "Ir": "6 Mg (2 at 2.61 and 4 at 2.69 Å), 2 V at 2.61 Å and 5 Ir (1 at 2.95 and 4 at 3.04 Å)"}, "lowest_mixture_of_other_formulas": [{"formula": "Mg2VIr3", "space_group": "Cmmm", "share_of_atoms": 0.75, "formation_energy_eV_per_atom": -0.529, "structure_is_by_analogy": true}, {"formula": "MgIr", "space_group": "Cmce", "share_of_atoms": 0.25, "formation_energy_eV_per_atom": -0.401, "structure_is_from": "the Materials Project"}], "energy_above_that_mixture_meV_per_atom": -6}, "notes_on_the_results": {"notes": ["The relaxed crystal is itself among the listed phases, one built by analogy with a form of UMg₃Ir₄.", "No lower state came from starting with parallel or opposed spins."]}, "run_times": {"relaxation_and_ground_state": ["The learned potential PET-OMat, first guess at the structure, which DFT may not use (8 atoms): 8 s on 4 vCPUs (AMD EPYC).", "Our DFT code, r²SCAN single point, 11 runs: from 7 s (8 atoms, 392 k-points, light settings) to 33 s (16 atoms, 196 k-points, spin-polarised, light settings) on 4 vCPUs (AMD EPYC), summing to 2.7 min.", "Our DFT code, r²SCAN single point (16 atoms, 256 k-points, spin-polarised, light settings): 25 s on 16 vCPUs (AMD EPYC).", "Our DFT code, r²SCAN relaxation (8 atoms, 360 k-points, 5 steps): 14 s on 4 vCPUs (AMD EPYC).", "Our DFT code, r²SCAN relaxation (8 atoms, 768 k-points, 4 steps): 6 s on 16 vCPUs (AMD EPYC).", "Our DFT code, r²SCAN single point with band energies (8 atoms, 392 k-points, bands at 186 k-points): 14 s on 4 vCPUs (AMD EPYC).", "Our DFT code, r²SCAN single point with density of states (8 atoms, 245 k-points, 1,960-point k-mesh for the density of states): 12 s on 4 vCPUs (AMD EPYC).", "Our DFT code, r²SCAN+SOC single point with density of states (8 atoms, 245 k-points, 1,960-point k-mesh for the density of states): 20 s on 16 vCPUs (AMD EPYC).", "Together these used 28 vCPU-minutes."]}}